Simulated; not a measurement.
{"formula": "Al2SiO4(OH)2", "space_group": "Pnma", "property": "the bulk modulus, at the volume where the RPA's energy is least", "method": {"name": "the RPA on the bulk modulus, starting from the crystal as relaxed in r²SCAN", "program": "VASP 6.6.1; our DFT code", "by_quantity": ["bulk modulus: RPA"], "in_general": "Exact exchange plus correlation in the random-phase approximation (RPA), on r²SCAN's orbitals (usually PBEsol's with Na), at five volumes, without vibrations. The ground state's method gives the curve's shape. Against measurements listed by Goldzak et al. (2022) and Levämäki et al. (2014), it missed on average by 2% for seven simple insulators, 4% for ten nonmagnetic transition metals and 7% for five soft metals. r²SCAN missed by 3, 8 and 6%. VASP gives the exchange and correlation energies, or our DFT code for a soft metal, and the other repeats them only in a separate check. Our own scripts choose the cells, combine and extrapolate the runs, and fit the curve.", "caveats": ["The error is judged from the energies' scatter and their changes with the settings, and from the error of the volume, on which a modulus depends steeply. It leaves out the RPA's own error.", "The real crystal has each H in one of two places at random. This is an ordered model of it."]}, "notes": ["VASP calculated the energy by the RPA, with exact exchange, on r²SCAN's orbitals, at 6.64, 7.34, 8.11, 8.96 and 9.90 Å³ per atom. The cell's shape changes as it does under a slight pressure in r²SCAN. At each volume, r²SCAN relaxed the atoms.", "The error is judged from the energies' scatter and their changes with the settings, and from the error of the volume, on which a modulus depends steeply. It leaves out the RPA's own error. The calculations went as far as 12 k-points, with reduced cutoffs on the finest mesh."], "structure": {"cell": {"a": 8.957, "b": 8.529, "c": 4.669}, "sites": [["Al", "8d", 0.1299, 0.0807, 0.0955], ["H", "8d", 0.222, 0.1355, 0.5528], ["Si", "4c", 0.4391, 0.25, 0.8982], ["O", "4c", 0.0298, 0.25, 0.2957], ["O", "4c", 0.2544, 0.25, 0.9316], ["O", "8d", 0.0078, 0.5951, 0.2124], ["O", "8d", 0.2483, 0.5624, 0.907]], "relaxed_in": "r²SCAN", "starting_structure": "a calculated one from the Open Quantum Materials Database"}, "values": {"bulk_modulus_by_the_RPA_in_GPa": 165}, "notes_on_the_results": {"notes": ["Bulk modulus by the RPA: 165 ± 11 GPa, at zero pressure and without vibrations. That is at 8.16 Å³ per atom, where its energy is least.", "From the same cells r²SCAN gives 164 GPa, at its own 8.11 Å³ per atom. The two methods' own moduli differ by no more than the error, so this doesn't settle which is the larger.", "At those volumes the RPA's energy lies 207, 51, 0, 31 and 128 meV per atom above the lowest of them, and r²SCAN's figures are 190, 44, 0, 38 and 139.", "r²SCAN's curve is scaled and tilted to fit the RPA's energies, which scatter about it by 1.8 meV per atom. The symmetry is kept, so nothing here tests whether the crystal is stable.", "The exact exchange has a correction for the frozen outer core of Al and Si, from separate runs with and without those shells in the valence."], "on_the_method": {"uncertainty_of_the_calculation": {"bulk modulus": "10 GPa"}}}, "run_times": {"this_calculation": ["Our DFT code, r²SCAN relaxation in a fixed cell, 8 runs (44 atoms, 108 k-points): from 14 s (2 steps) to 51 s (7 steps) on 16 vCPUs, summing to 4.0 min."]}}